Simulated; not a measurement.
{"material": "amorphous Si₇₄K₂₆ oxide", "family": "silicate glasses and oxynitrides", "design": {"base": "Si", "second": "K", "second_percent": 26, "third": null, "third_percent": 0, "fourth": null, "fourth_percent": 0, "nitrogen": 0}, "nominal_atomic_percent": {"K": 9.96, "O": 61.69, "Si": 28.35}, "method": "One cell of this glass, which learned potentials quenched from the melt and DFT then relaxed. One cell's values scatter about the glass's. Springs kept the hot anions from pairing. So fast a quench leaves more disorder than a real glass has, and the composition may really crystallise or unmix. VASP then calculated the cells in r²SCAN+rVV10 at one k-point, without spin. A cell counts as relaxed if no force is over 0.15 eV/Å. A learned potential proposes how the ions follow a strain or a field, and directions in which it slides are pinned. That can leave one cell's modulus a fifth too high. The moduli are Voigt's averages, an upper bound. Neighbours are counted within 1.32 times the cation's usual distance to its three nearest anions, and their means are over the cations. The mean bond length averages each kind of bond's median. The formation energy is from the elements' crystals and molecules, whose runs had their own cutoff and k-meshes, with no correction. The electrons' responses are plain r²SCAN's. The spectrum is of independent electrons on a finer mesh, with the empty bands raised by HSE06's shift. Tauc's line is fitted where α is 30,000 to 200,000 per cm, and no gap is given where it ends well below the cells' lowest transitions. The index is at 633 nm, from ε∞ in a finite field, with that spectrum's dispersion.", "check_against_measurements": {"summary": "Against measurements on dense films and bulk glasses of oxides and oxynitrides, this method's mean error, and its root-mean-square error in a change, were: density 1% low and 5% (45 cases); Young's modulus 18% low and 21% (29 cases); index 1% high and 3% (34 cases); dielectric constant κ 3% low and 37% (76 cases); Tauc gap 13% low and 23% (31 cases, and 1 with no value). Over amorphous materials of all sorts, they were 1% high and 2% for 50 bond lengths, and 1% high and 13% for 53 coordination numbers. No formation energy or thermal conductivity was compared.", "properties": {"density": {"bar": "met", "least_change_taken_as_resolved": "12%"}, "Young's modulus": {"bar": "missed, with an error in a change of 21% (23% among films), against a bar of 11% and 64% for predicting no change", "least_change_taken_as_resolved": "26%"}, "refractive index": {"bar": "missed, with an error in a change of 4.1% among films, against a bar of 3.5% and 19% for predicting no change", "least_change_taken_as_resolved": "7%"}, "dielectric constant κ": {"bar": "missed, with an error in a change of 37% (45% among films), against a bar of 15% and 90% for predicting no change", "least_change_taken_as_resolved": "57%"}, "Tauc gap": {"bar": "missed, with an error in a change of 23%, against a bar of 9% and 39% for predicting no change", "least_change_taken_as_resolved": "26%"}, "mean bond length": {"bar": "missed, with an error in a change of 2.7% among films, against a bar of 2% and 22% for predicting no change", "least_change_taken_as_resolved": "4%"}, "mean coordination number": {"bar": "missed, with an error in a change of 13% (15% among films), against a bar of 10% and 69% for predicting no change", "least_change_taken_as_resolved": "17%"}}}, "atoms_in_the_cell": {"K": 10, "O": 61, "Si": 28}, "density_g_per_cm3": 2.306, "youngs_modulus_gpa": 38.874, "mean_coordination": 4.789, "mean_bond_length_angstrom": 2.151, "formation_energy_ev_per_atom": -2.843, "bulk_modulus_gpa": 28.332, "shear_modulus_gpa": 15.289, "failures": [], "structure_from_the_learned_potential": {"cubic_cell_side_angstrom": 11.622, "positions_angstrom": {"K": [[6.87, 1.919, 0.304], [6.588, 10.007, 1.297], [1.926, 6.939, 6.789], [5.885, 10.88, 6.15], [10.605, 6.176, 10.652], [10.104, 2.669, 10.601], [7.602, 8.291, 8.988], [4.98, 7.838, 4.742], [2.818, 2.652, 11.183], [9.234, 8.117, 1.689]], "O": [[10.816, 5.227, 5.483], [8.734, 1.326, 7.033], [1.487, 2.64, 5.314], [0.201, 3.463, 3.032], [11.105, 11.614, 11.457], [6.212, 2.081, 6.839], [1.799, 4.14, 7.472], [11.54, 7.662, 4.942], [5.448, 6.215, 10.82], [5.73, 11.483, 11.02], [8.048, 6.809, 11.323], [3.723, 9.768, 1.881], [4.765, 2.584, 1.451], [5.001, 9.824, 8.977], [7.315, 8.812, 4.055], [4.871, 7.454, 2.033], [11.585, 10.364, 2.136], [0.024, 9.004, 7.17], [4.897, 2.822, 4.142], [1.966, 0.094, 1.285], [0.93, 10.953, 8.881], [2.322, 7.43, 1.435], [9.24, 0.339, 9.608], [3.185, 11.287, 10.214], [1.114, 5.042, 1.026], [6.724, 5.386, 8.209], [10.215, 4.349, 1.012], [3.38, 4.506, 5.449], [2.06, 10.639, 3.683], [5.925, 4.78, 5.916], [2.491, 8.979, 9.05], [8.968, 5.878, 7.311], [11.516, 5.797, 8.056], [7.72, 10.598, 7.847], [3.899, 8.881, 6.707], [7.251, 6.882, 5.903], [5.024, 5.429, 3.632], [11.251, 10.239, 4.77], [6.456, 5.417, 1.42], [3.602, 2.348, 6.971], [9.162, 6.855, 4.099], [3.716, 5.199, 1.387], [4.083, 8.344, 11.315], [1.288, 9.801, 11.312], [7.751, 2.998, 8.726], [2.537, 2.407, 2.944], [5.175, 3.354, 8.971], [4.182, 0.464, 2.947], [8.861, 10.172, 0.089], [0.325, 0.952, 3.666], [9.309, 8.71, 5.881], [11.284, 5.974, 2.929], [10.358, 11.143, 7.41], [8.134, 3.872, 6.27], [4.269, 7.283, 8.815], [10.458, 9.65, 9.604], [4.848, 0.755, 8.606], [2.771, 6.135, 10.801], [10.745, 3.617, 7.621], [7.067, 4.339, 10.717], [0.667, 3.822, 9.899]], "Si": [[0.632, 10.889, 0.729], [4.805, 11.246, 9.799], [4.159, 2.148, 2.812], [1.134, 2.373, 3.745], [4.942, 2.157, 7.858], [6.883, 5.788, 11.496], [3.693, 8.295, 1.263], [9.814, 10.813, 10.657], [10.892, 8.962, 5.71], [2.553, 3.375, 6.282], [0.458, 10.963, 3.608], [10.34, 5.117, 7.044], [11.409, 4.63, 1.965], [7.758, 2.567, 7.138], [0.469, 4.233, 8.417], [5.048, 5.801, 2.084], [11.275, 10.164, 8.271], [4.891, 4.315, 4.811], [3.001, 11.116, 2.439], [4.123, 6.977, 10.385], [7.387, 5.381, 6.658], [10.689, 6.381, 4.359], [8.185, 7.88, 4.975], [3.941, 8.813, 8.26], [6.637, 4.1, 9.174], [1.995, 10.258, 9.894], [2.403, 5.922, 0.772], [8.888, 11.614, 7.98]]}}, "structure_relaxed_by_dft": {"cubic_cell_side_angstrom": 11.574, "positions_angstrom": {"K": [[6.922, 1.897, 0.368], [6.563, 9.957, 1.323], [1.947, 6.87, 6.736], [5.84, 10.849, 6.11], [10.539, 6.19, 10.597], [10.023, 2.68, 10.54], [7.578, 8.241, 8.92], [4.941, 7.837, 4.692], [2.839, 2.632, 11.151], [9.198, 8.069, 1.692]], "O": [[10.781, 5.185, 5.468], [8.708, 1.323, 6.974], [1.461, 2.626, 5.292], [0.178, 3.442, 3.002], [11.062, 0.016, 11.408], [6.187, 2.08, 6.802], [1.777, 4.12, 7.453], [11.493, 7.622, 4.925], [5.425, 6.143, 10.761], [5.747, 11.446, 10.975], [8.01, 6.811, 11.266], [3.714, 9.731, 1.849], [4.78, 2.604, 1.45], [4.996, 9.763, 8.942], [7.282, 8.787, 4.021], [4.853, 7.42, 2.013], [11.544, 10.305, 2.128], [0.035, 8.951, 7.159], [4.878, 2.81, 4.148], [1.96, 0.114, 1.277], [0.939, 10.927, 8.849], [2.3, 7.401, 1.406], [9.2, 0.344, 9.557], [3.198, 11.228, 10.193], [1.091, 5.014, 1.008], [6.697, 5.373, 8.202], [10.126, 4.347, 0.992], [3.339, 4.5, 5.424], [2.069, 10.589, 3.669], [5.875, 4.775, 5.926], [2.48, 8.931, 9.014], [8.927, 5.874, 7.289], [11.469, 5.78, 8.044], [7.661, 10.562, 7.81], [3.859, 8.869, 6.658], [7.197, 6.883, 5.9], [5.0, 5.414, 3.626], [11.215, 10.197, 4.769], [6.447, 5.393, 1.425], [3.584, 2.338, 6.943], [9.107, 6.807, 4.106], [3.69, 5.17, 1.379], [4.077, 8.295, 11.238], [1.285, 9.754, 11.273], [7.735, 2.987, 8.678], [2.532, 2.409, 2.927], [5.158, 3.322, 8.956], [4.182, 0.471, 2.929], [8.826, 10.144, 0.111], [0.324, 0.942, 3.637], [9.266, 8.677, 5.868], [11.226, 5.95, 2.909], [10.313, 11.085, 7.373], [8.098, 3.879, 6.225], [4.254, 7.231, 8.743], [10.42, 9.61, 9.579], [4.826, 0.724, 8.549], [2.753, 6.091, 10.729], [10.674, 3.6, 7.628], [7.078, 4.305, 10.69], [0.667, 3.799, 9.895]], "Si": [[0.63, 10.852, 0.726], [4.814, 11.187, 9.76], [4.157, 2.152, 2.801], [1.121, 2.365, 3.718], [4.922, 2.138, 7.828], [6.869, 5.759, 11.453], [3.679, 8.258, 1.234], [9.771, 10.779, 10.62], [10.851, 8.92, 5.701], [2.524, 3.358, 6.259], [0.463, 10.907, 3.598], [10.294, 5.1, 7.03], [11.336, 4.61, 1.939], [7.736, 2.565, 7.088], [0.461, 4.213, 8.414], [5.028, 5.767, 2.072], [11.24, 10.124, 8.246], [4.858, 4.308, 4.806], [3.0, 11.076, 2.418], [4.112, 6.923, 10.314], [7.34, 5.381, 6.644], [10.64, 6.342, 4.345], [8.14, 7.858, 4.959], [3.925, 8.772, 8.213], [6.617, 4.076, 9.153], [1.999, 10.215, 9.859], [2.38, 5.888, 0.747], [8.842, 11.568, 7.934]]}}, "run_times": ["melt and quench on the learned potential PET-MAD-S 1.6 (with VASP's single points, to correct its pressure), 6 runs (99 to 102 atoms): 3,376 to 11,395 s each on 4 vCPUs (AMD EPYC, Intel Xeon).", "r²SCAN+rVV10 relaxation in VASP, 6 runs (99 to 102 atoms): 504 to 870 s each on 16 vCPUs (AMD EPYC, Intel Xeon).", "r²SCAN response to a field in VASP, 4 runs (99 to 102 atoms): 1,040 to 2,027 s each on 16 vCPUs (AMD EPYC, Intel Xeon).", "r²SCAN+rVV10 force constants in VASP, 4 runs (99 to 102 atoms): 792 to 967 s each on 16 vCPUs (AMD EPYC).", "r²SCAN+rVV10 elastic constants in VASP, 6 runs (99 to 102 atoms): 895 to 1,965 s each on 16 vCPUs (AMD EPYC, Intel Xeon).", "HSE06 levels in VASP, 4 runs (99 to 102 atoms): 201 to 250 s each on 16 vCPUs (AMD EPYC, Intel Xeon).", "r²SCAN optical spectrum in VASP, 4 runs (99 to 102 atoms): 715 to 1,168 s each on 16 vCPUs (AMD EPYC, Intel Xeon).", "r²SCAN response to a field in VASP (again, by damped steps, as the Born charges had missed their sum rule), 2 runs (99 to 102 atoms): 2,316 to 2,918 s each on 16 vCPUs (AMD EPYC)."]}